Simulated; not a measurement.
{"formula": "Ga3AlAs4", "space_group": "P-43m", "property": "a dopant's or impurity's charge states, levels and formation energy", "of": {"defect": "interstitial Ta"}, "series": ["Guests between the atoms in Ga3AlAs4 (P-43m)", "Ta between the atoms in different crystals"], "results": {"r²SCAN": {"method": {"name": "r²SCAN supercell at one k-point, searched from several starting structures in PBEsol, corrected for its size, and set against HSE06's band edges, with the energies of the states that are stable or nearly so from a larger supercell of 96 atoms at four k-points", "program": "VASP 6.6.1 for the supercells and the alignment of the band edges, and our DFT code for the host's permittivities, gap in HSE06 and competing phases, with our own scripts for the search, the relaxations and the size correction", "known_error": "As it's run here, against 10 measured levels of interstitials (all in Si or Ge), this method was 0.08 eV off on average, or 7% of the gap (18% at worst), where guessing mid-gap is 27% off. Any that it didn't find in the gap (2) count as at its edge. That passed our mark. As it's run here, against 33 measured levels of 4d and 5d metals on a site (21 in Si or Ge), this method was 0.18 eV off on average, or 14% of the gap (35% at worst), and mostly too high, where guessing mid-gap is 26% off. Any that it didn't find in the gap (5) count as at its edge. That passed our mark. The tests of the method as it's run here weren't blind: the calculation, and our rules for which values count, were refined after results on those cases had been seen, though nothing was fitted to them. Formation energies were checked only for 8 interstitial 3d metals in Si, and were 0.43 eV (16%) from measured ones on average, and mostly too low.", "formation_energies": "They are VASP's, all lowered by 0.04 eV, which is our DFT code's difference from it on single points at a charge of +2, each with its own elements. That is because VASP's PAW files here are lighter."}, "values": {"host_band_gap_in_HSE06_eV": 1.67, "stable_charges": [2, 1, 0, -1], "transition_levels": [{"charges": "+2/+1", "above_valence_band_eV": 0.84, "below_conduction_band_eV": 0.83}, {"charges": "+1/0", "above_valence_band_eV": 1.23, "below_conduction_band_eV": 0.44}, {"charges": "0/-1", "above_valence_band_eV": 1.63, "below_conduction_band_eV": 0.04}], "formation_energy_with_fermi_level_at_valence_band_top_eV": {"+4": 3.43, "+3": 2.88, "+2": 2.71, "+1": 3.55, "0": 4.77, "-1": 6.41}, "formation_energy_with_fermi_level_in_mid_gap_eV": 4.38, "growth_for_these_energies": {"favours_the_defect": "most", "chemical_potentials_from_elements_at_0_K_eV": {"Ta": -0.51}, "in_equilibrium_with": ["solid Ta₃Ga₂ from the Materials Project", "solid GaAs from the Materials Project", "solid TaAs from the Materials Project"]}, "unpaired_electrons": {"+2": 3, "+1": 2, "0": 1, "-1": 0}, "capture_of_a_carrier": {"check_of_the_relaxation_energy": {"method": "r²SCAN in VASP, on its own structures, corrected for each cell's size", "in_the_first_supercell_at_one_k_point_eV": 0.17, "in_96_atoms_with_four_k_points_eV": 0.17}, "charge_before": 1, "captures": "hole", "zero_phonon_line_eV": 0.84, "relaxation_energy_eV": 0.17, "mean_phonon_energy_meV": 23, "huang_rhys_factor": 7.5, "classical_barrier_to_nonradiative_capture_eV": 0.65, "emission_peak_if_radiative_eV": 0.67, "emission_width_at_300_K_eV": 0.23}}, "bader_charges": {"method": "Bader's partition of r²SCAN's density in our DFT code, on VASP's structures and spins, in units of e. They are usually much smaller than formal charges.", "by_the_cell's_charge": {"+2": {"guest": 1.0, "nearest_neighbours": [{"element": "Ga", "count": 3, "mean_charge": 0.65, "in_the_perfect_crystal": 0.77}, {"element": "Al", "count": 1, "mean_charge": 2.08, "in_the_perfect_crystal": 2.1}, {"element": "As", "count": 6, "mean_charge": -1.1, "in_the_perfect_crystal": -1.1}]}, "+1": {"guest": 0.88, "nearest_neighbours": [{"element": "Ga", "count": 3, "mean_charge": 0.61, "in_the_perfect_crystal": 0.77}, {"element": "Al", "count": 1, "mean_charge": 2.09, "in_the_perfect_crystal": 2.1}, {"element": "As", "count": 6, "mean_charge": -1.13, "in_the_perfect_crystal": -1.1}]}, "0": {"guest": 0.7, "nearest_neighbours": [{"element": "Ga", "count": 3, "mean_charge": 0.58, "in_the_perfect_crystal": 0.77}, {"element": "Al", "count": 1, "mean_charge": 2.1, "in_the_perfect_crystal": 2.1}, {"element": "As", "count": 6, "mean_charge": -1.14, "in_the_perfect_crystal": -1.1}]}, "−1": {"guest": 0.6, "nearest_neighbours": [{"element": "Ga", "count": 3, "mean_charge": 0.54, "in_the_perfect_crystal": 0.77}, {"element": "Al", "count": 1, "mean_charge": 2.12, "in_the_perfect_crystal": 2.1}, {"element": "As", "count": 6, "mean_charge": -1.18, "in_the_perfect_crystal": -1.1}]}}}, "second_code": {"method": "Our DFT code repeated the stable states in r²SCAN as single points on VASP's structures and spins, with its own PAW files and its own energies of the elements. It then searched each for a lower electronic state, with the spin free and the atoms held. The structures, the band edges, any change in a larger supercell and any hydrogen-like estimate are taken from the first calculation, so those aren't checked.", "levels_above_valence_band": {"(+2/+1)": {"VASP_eV": 0.84, "dft_eV": 0.86, "difference_as_percent_of_the_gap": 1.0}, "(+1/0)": {"VASP_eV": 1.23, "dft_eV": 1.24, "difference_as_percent_of_the_gap": 0.5}, "(0/−1)": {"VASP_eV": 1.63, "dft_eV": 1.64, "difference_as_percent_of_the_gap": 0.6}}, "formation_energy_from_the_elements_in_mid_gap": {"VASP_eV": 3.92, "dft_eV": 3.87, "difference_as_percent": -1.1}, "search_by_charge": {"+2": "It found no state more than 0.05 eV lower.", "+1": "It found no state more than 0.05 eV lower.", "0": "It found no state more than 0.05 eV lower.", "−1": "It found no state more than 0.05 eV lower."}}, "g0w0": {"method": "Our DFT code ran G₀W₀ from r²SCAN, without spin–orbit coupling, on the host's own cell, with a k-mesh of 3×3×3, and on the defect's closed shells, with the supercell's 48 sites and one k-point. A closed shell's quasiparticle gives the level with the atoms held, and our own code corrects that for the cell's size, taking its charge as a point. VASP's energy of the relaxation that follows is added where an electron leaves, and subtracted where one arrives. A level that takes several electrons at once is the mean of its steps. These levels weren't converged in the cell's size or checked against measurements, and a d or f level can depend strongly on the functional from which G₀W₀ starts.", "host's_gap_eV": 1.77, "levels": {"(0/−1)": {"r²SCAN's_level_as_percent_of_HSE06's_gap": 98, "G₀W₀'s_level_above_its_valence_band_eV": 1.74, "as_percent_of_its_gap": 99, "steps": [{"from_charge": -1, "to_charge": 0, "G₀W₀'s_level_with_the_atoms_held_eV": 1.68, "r²SCAN's_relaxation_energy_eV": 0.14, "change_in_a_larger_supercell_eV": -0.08}]}}}}, "HSE06": {"method": {"name": "HSE06 supercell at one k-point, with the atoms relaxed from where r²SCAN left them after a search in PBEsol, and corrected for its size, with r²SCAN's changes of energy in a larger supercell of 96 atoms at four k-points", "program": "Our DFT code, after the semilocal runs in VASP 6.6.1, with our own scripts for the search, the relaxations and the size correction", "known_error": "As it's run here, against 9 measured levels of interstitials (all in Si or Ge), this method was 0.13 eV off on average, or 12% of the gap (28% at worst), where guessing mid-gap is 26% off. Any that it didn't find in the gap (2) count as at its edge. That missed our pass mark, since it lacked over a fifth of the levels. It gave no value for 1 more. As it's run here, against 33 measured levels of 4d and 5d metals on a site (21 in Si or Ge), this method was 0.12 eV off on average, or 10% of the gap (32% at worst), and mostly too high, where guessing mid-gap is 26% off. Any that it didn't find in the gap (6) count as at its edge. That passed our mark. The tests of the method as it's run here weren't blind: the calculation, and our rules for which values count, were refined after results on those cases had been seen, though nothing was fitted to them."}, "values": {"host_band_gap_eV": 1.67, "stable_charges": [2, 1, 0], "transition_levels": [{"charges": "+2/+1", "above_valence_band_eV": 0.91, "below_conduction_band_eV": 0.76}, {"charges": "+1/0", "above_valence_band_eV": 1.32, "below_conduction_band_eV": 0.35}]}}, "DD-RSH-CAM": {"method": {"name": "DD-RSH-CAM supercell at one k-point, with the atoms relaxed from where r²SCAN left them after a search in PBEsol, and corrected for its size, with r²SCAN's changes of energy in a larger supercell of 96 atoms at four k-points", "program": "Our DFT code, after the semilocal runs in VASP 6.6.1, with our own scripts for the search, the relaxations and the size correction", "known_error": "As it's run here, against 9 measured levels of interstitials (all in Si or Ge), this method was 0.23 eV off on average, or 20% of the gap (54% at worst), and mostly too high, where guessing mid-gap is 26% off. Any that it didn't find in the gap (2) count as at its edge. That missed our pass mark, since it lacked over a fifth of the levels. It gave no value for 1 more. As it's run here, against 31 measured levels of 4d and 5d metals on a site (21 in Si or Ge), this method was 0.17 eV off on average, or 13% of the gap (32% at worst), and mostly too high, where guessing mid-gap is 25% off. Any that it didn't find in the gap (6) count as at its edge. That passed our mark. It gave no value for 2 more. The tests of the method as it's run here weren't blind: the calculation, and our rules for which values count, were refined after results on those cases had been seen, though nothing was fitted to them."}, "values": {"host_band_gap_eV": 1.89, "stable_charges": [2, 1, 0, -1], "transition_levels": [{"charges": "+2/+1", "above_valence_band_eV": 0.95, "below_conduction_band_eV": 0.94}, {"charges": "+1/0", "above_valence_band_eV": 1.33, "below_conduction_band_eV": 0.56}, {"charges": "0/-1", "above_valence_band_eV": 1.75, "below_conduction_band_eV": 0.14}]}}}, "formation_energy_from_the_elements_in_mid_gap": {"about": "The guest comes from its element at 0 K, and any atom that it replaces returns to its own, so no compound limits their chemical potentials. The Fermi level is in the middle of HSE06's gap, and each method has its own lowest charge there. The elements have r²SCAN's structures and magnetic orders in each method, but for weak moments and moves worth under 0.05 eV, and any change that r²SCAN found in a larger supercell is added in each. Unless it's noted otherwise, the r²SCAN and rev-vdW-DF2 values are VASP's, shifted by our DFT code's difference from it on single points in r²SCAN. The HSE06 value comes from the same code and supercells as its levels, with no dispersion forces. The rev-vdW-DF2 value comes from single points in VASP on r²SCAN's structures and spins, at each charge within 0.5 eV of the lowest in r²SCAN. HSE06's and rev-vdW-DF2's formation energies haven't been checked against measurements. The charge in mid-gap is +2 in r²SCAN, +2 in HSE06, +1 in rev-vdW-DF2. HSE06's value rests on elemental Ta, and a hybrid is poorly suited to a metal with partly filled d bands.", "r²SCAN": {"program": "VASP, shifted towards our DFT code", "charge": 2, "energy_eV": 3.87}, "HSE06": {"program": "our DFT code", "charge": 2, "energy_eV": 3.72, "by_charge_with_fermi_level_at_valence_band_top_eV": {"+2": 2.05, "+1": 2.96, "0": 4.27}}, "rev-vdW-DF2": {"program": "VASP, shifted towards our DFT code", "charge": 1, "energy_eV": 3.96}, "agreement": {"on_the_sign": "they agree", "spread_eV": 0.24, "spread_as_percent_of_the_mean_size": 6}}, "explaining_quantities": {"about": "These are for the first supercell, and the charges that came out stable, except those whose energy is only an estimate. Each functional relaxes from the last one's structure, and stops once it's predicted to gain under 8 meV more (16 in r²SCAN, after its first step), so distances may be a few hundredths of an Å off its own minimum, or still the last one's. One k-point can split bonds that should be equal, by as much as 6% for a soft centre in a narrow gap, and so a splitting of that size doesn't show a real distortion. A guest's move off its site may be false too. Orbitals are Kohn–Sham ones at the supercell's one k-point, which misses the band edges, and count from that functional's own valence-band top with no correction for the cell's charge, so they aren't transition levels. The nearest atoms needn't all be bonded.", "host_band_edges_on_r²SCAN's_structure_with_the_mean_potentials_aligned": {"r²SCAN": {"valence_band_top_eV": 0.0, "conduction_band_bottom_eV": 1.28}, "HSE06": {"valence_band_top_eV": -0.18, "conduction_band_bottom_eV": 1.49}}, "host_static_permittivity_in_r²SCAN_principal_values": [12.6, 12.6, 12.6], "r²SCAN": {"moments_and_shares": "within VASP's atomic spheres", "by_charge": {"+2": {"nearest_atoms_Å": {"Ga": [2.65, 2.66, 2.66], "Al": [2.69], "As": [2.82, 2.83, 2.83, 2.87, 2.87, 2.87]}, "largest_move_of_a_host_atom_Å": 0.22, "the_cell's_moment_μB": 3, "moment_on_the_guest_μB": 1.46, "highest_filled_orbital": {"eV": 0.19, "percent_on_the_guest": 54}, "lowest_empty_orbital": {"eV": 1.13, "percent_on_the_guest": 45}}, "+1": {"nearest_atoms_Å": {"Ga": [2.58, 2.59, 2.67], "Al": [2.7], "As": [2.83, 2.84, 2.85, 2.87, 2.87, 2.94]}, "largest_move_of_a_host_atom_Å": 0.22, "the_cell's_moment_μB": 2, "moment_on_the_guest_μB": 1.0, "highest_filled_orbital": {"eV": 0.78, "percent_on_the_guest": 46}, "lowest_empty_orbital": {"eV": 1.31, "percent_on_the_guest": 48}}, "0": {"nearest_atoms_Å": {"Ga": [2.57, 2.58, 2.58], "Al": [2.67], "As": [2.83, 2.83, 2.89, 2.89, 2.92, 2.93]}, "largest_move_of_a_host_atom_Å": 0.16, "the_cell's_moment_μB": 1, "moment_on_the_guest_μB": 0.51, "highest_filled_orbital": {"eV": 0.99, "percent_on_the_guest": 52}, "lowest_empty_orbital": {"eV": 1.59, "percent_on_the_guest": 47}}, "-1": {"nearest_atoms_Å": {"Ga": [2.54, 2.54, 2.56], "Al": [2.67], "As": [2.86, 2.9, 2.9, 2.9, 2.9, 2.92]}, "largest_move_of_a_host_atom_Å": 0.14, "the_cell's_moment_μB": 0, "highest_filled_orbital": {"eV": 1.23, "percent_on_the_guest": 51}, "lowest_empty_orbital": {"eV": 2.1, "percent_on_the_guest": 14}}}}, "HSE06": {"moments_and_shares": "Hirshfeld's and Voronoi's, in our DFT code", "by_charge": {"+2": {"nearest_atoms_Å": {"Ga": [2.67, 2.68, 2.68], "Al": [2.71], "As": [2.8, 2.81, 2.81, 2.84, 2.84, 2.85]}, "largest_move_of_a_host_atom_Å": 0.24, "the_cell's_moment_μB": 3, "moment_on_the_guest_μB": 1.69, "highest_filled_orbital": {"eV": 0.17, "percent_on_the_guest": 39}, "lowest_empty_orbital": {"eV": 1.57, "percent_on_the_guest": 25}}, "+1": {"nearest_atoms_Å": {"Ga": [2.6, 2.6, 2.7], "Al": [2.72], "As": [2.81, 2.82, 2.83, 2.84, 2.85, 2.92]}, "largest_move_of_a_host_atom_Å": 0.23, "the_cell's_moment_μB": 2, "moment_on_the_guest_μB": 1.16, "highest_filled_orbital": {"eV": 0.85, "percent_on_the_guest": 31}, "lowest_empty_orbital": {"eV": 1.75, "percent_on_the_guest": 24}}, "0": {"nearest_atoms_Å": {"Ga": [2.59, 2.6, 2.6], "Al": [2.68], "As": [2.82, 2.82, 2.87, 2.87, 2.9, 2.92]}, "largest_move_of_a_host_atom_Å": 0.17, "the_cell's_moment_μB": 1, "moment_on_the_guest_μB": 0.59, "highest_filled_orbital": {"eV": 1.06, "percent_on_the_guest": 34}, "lowest_empty_orbital": {"eV": 2.07, "percent_on_the_guest": 29}}}}, "DD-RSH-CAM": {"moments_and_shares": "Hirshfeld's and Voronoi's, in our DFT code", "by_charge": {"+2": {"nearest_atoms_Å": {"Ga": [2.68, 2.69, 2.69], "Al": [2.71], "As": [2.8, 2.8, 2.81, 2.83, 2.83, 2.83]}, "largest_move_of_a_host_atom_Å": 0.25, "the_cell's_moment_μB": 3, "moment_on_the_guest_μB": 1.71, "highest_filled_orbital": {"eV": 0.12, "percent_on_the_guest": 39}, "lowest_empty_orbital": {"eV": 1.63, "percent_on_the_guest": 24}}, "+1": {"nearest_atoms_Å": {"Ga": [2.62, 2.62, 2.7], "Al": [2.72], "As": [2.81, 2.81, 2.82, 2.83, 2.83, 2.91]}, "largest_move_of_a_host_atom_Å": 0.24, "the_cell's_moment_μB": 2, "moment_on_the_guest_μB": 1.19, "highest_filled_orbital": {"eV": 0.87, "percent_on_the_guest": 31}, "lowest_empty_orbital": {"eV": 1.8, "percent_on_the_guest": 24}}, "0": {"nearest_atoms_Å": {"Ga": [2.6, 2.61, 2.62], "Al": [2.67], "As": [2.81, 2.81, 2.85, 2.85, 2.88, 2.91]}, "largest_move_of_a_host_atom_Å": 0.19, "the_cell's_moment_μB": 1, "moment_on_the_guest_μB": 0.63, "highest_filled_orbital": {"eV": 1.05, "percent_on_the_guest": 34}, "lowest_empty_orbital": {"eV": 2.13, "percent_on_the_guest": 30}}, "-1": {"nearest_atoms_Å": {"Ga": [2.57, 2.58, 2.58], "Al": [2.67], "As": [2.86, 2.87, 2.87, 2.88, 2.88, 2.88]}, "largest_move_of_a_host_atom_Å": 0.15, "the_cell's_moment_μB": 0, "highest_filled_orbital": {"eV": 1.27, "percent_on_the_guest": 36}, "lowest_empty_orbital": {"eV": 2.51, "percent_on_the_guest": 9}}}}}, "structure": {"host": {"relaxed_in": "r²SCAN", "relaxed_by": "our DFT code", "cell": {"a": 5.671}, "sites": [["Ga", "3c", 0, 0.5, 0.5], ["Al", "1a", 0, 0, 0], ["As", "4e", 0.2498, 0.2498, 0.2498]], "starting_structure": "an ordered model of a disordered alloy, made by putting other elements into a structure from the Materials Project or the Crystallography Open Database and relaxing it with the learned potential PET-OMat"}, "defect_in_r²SCAN": {"supercell_vectors_Å": [[-5.671, -5.671, 5.671], [-5.671, 5.671, 5.671], [-5.671, 0.0, -11.342]], "the_16_nearest_atoms_from_the_guest_by_charge_Å": {"+2": [["Ga", -1.5, -1.58, 1.5], ["Ga", 1.59, 1.5, 1.5], ["Ga", -1.52, 1.5, -1.59], ["Al", 1.55, -1.55, -1.56], ["As", 0.04, 2.82, -0.04], ["As", 0.06, -0.04, 2.83], ["As", -2.83, -0.05, -0.04], ["As", 0.05, -2.87, -0.05], ["As", 0.02, -0.06, -2.87], ["As", 2.87, -0.06, -0.04], ["Ga", -1.39, 1.39, 4.23], ["Ga", -1.39, 4.24, 1.37], ["Ga", -4.25, 1.38, 1.38], ["Al", -4.22, -1.48, -1.48], ["Al", 1.48, -1.48, 4.23], ["Al", 1.45, 4.25, -1.45]], "+1": [["Ga", 1.51, 1.52, 1.44], ["Ga", -1.44, 1.52, -1.51], ["Ga", -1.5, -1.59, 1.53], ["Al", 1.55, -1.56, -1.56], ["As", -2.83, -0.11, -0.02], ["As", 0.04, -0.1, 2.84], ["As", 0.04, -2.85, -0.04], ["As", 2.87, -0.11, -0.04], ["As", 0.03, -0.1, -2.87], ["As", 0.03, 2.94, -0.04], ["Ga", -4.23, 1.36, 1.36], ["Ga", -1.36, 1.37, 4.23], ["Ga", -1.41, 4.26, 1.4], ["Ga", 1.42, 1.36, -4.28], ["Ga", 4.29, 1.35, -1.41], ["Al", -4.22, -1.51, -1.46]], "0": [["Ga", -1.43, -1.58, 1.44], ["Ga", 1.53, 1.52, 1.41], ["Ga", -1.42, 1.52, -1.54], ["Al", 1.53, -1.55, -1.54], ["As", -2.82, -0.05, -0.06], ["As", 0.07, -0.05, 2.83], ["As", 2.89, -0.09, -0.08], ["As", 0.06, -0.08, -2.89], ["As", 0.09, -2.92, -0.1], ["As", 0.05, 2.93, -0.07], ["Ga", -1.34, 1.39, 4.19], ["Ga", -4.2, 1.4, 1.34], ["Al", -4.19, -1.48, -1.48], ["Ga", -1.38, 4.27, 1.36], ["Al", 1.48, -1.48, 4.2], ["Ga", 1.43, 1.38, -4.3]], "-1": [["Ga", 1.52, 1.42, 1.46], ["Ga", -1.46, 1.41, -1.53], ["Ga", -1.45, -1.53, 1.46], ["Al", 1.54, -1.54, -1.56], ["As", 0.05, 2.86, -0.05], ["As", -2.9, -0.09, -0.04], ["As", 0.09, -2.9, -0.1], ["As", 0.04, -0.07, 2.9], ["As", 2.9, -0.13, -0.13], ["As", 0.09, -0.11, -2.92], ["Ga", -1.38, 4.21, 1.36], ["Ga", -1.39, 1.36, 4.22], ["Ga", -4.24, 1.36, 1.36], ["Al", 1.46, 4.21, -1.47], ["Al", 1.47, -1.5, 4.22], ["Al", -4.22, -1.5, -1.49]]}}}, "notes": {"on all the methods": ["Charges from +5 to −1 were calculated, in a supercell of 48 atoms whose images lie 9.8 Å apart. There, at one mean-value k-point, away from Γ, VASP relaxed 172 defect structures with PBEsol, and then, with r²SCAN, the best at each charge that the defect held. A relaxation stops, often at its first step in the second functional, once it is predicted to gain under 4 meV more in the first or 8 meV in the second (16 after its first step), and that gain is counted. One that runs out of steps may have up to 50 meV left. The size correction (after Kumagai and Oba) uses a static permittivity of 12.6. Of the structures in PBEsol, 120 began from random places, at charges of +3, +2, +1, 0 and −1. An earlier best structure at each such charge was also relaxed further in PBEsol, towards a tolerance of 0.2 meV. Where PBEsol left other forms near the best there, the lowest few were relaxed in r²SCAN too. Last, three in PBEsol began from the best structure of a nearby charge. That stage found no clearly lower state that is counted.", "Only its likeliest places and some random ones were calculated, so a lower one may have been missed.", "A guest that takes a host atom's site, and leaves that atom between the others, can count as this defect too, but the search often misses such forms. The values aren't compared with those of the two as separate defects, which may cost less.", "Only the nearest neighbours are listed, so longer bonds may be left out.", "Every value leaves out spin–orbit coupling, which in r²SCAN narrows the host's gap by 0.10 eV (8%). It is strong in the 5d shell of Ta, so any level or spin that involves that shell is less sure.", "The host was relaxed with its symmetry kept. On a coarser k-mesh that both codes took, VASP's gap with the supercell's PAW files differs from our DFT code's in HSE06 by −0.017 eV (−1.0%), and in DD-RSH-CAM by −0.084 eV (−4.5%). The conduction-band bottom is set by our DFT code's gap, so depths below it from VASP's cells would change by as much against VASP's own.", "DD-RSH-CAM's share of exact exchange comes from the electronic permittivity in r²SCAN, and wasn't made self-consistent. Fitted to the screening in the random-phase approximation on r²SCAN's bands, its inverse range is 1.20 Å⁻¹.", "The search can still miss a lower structure. In 91 settled defects of a random sample, twelve further random starting structures at each charge that they held lowered the least energy at some Fermi level by over 0.1 eV in 11, in r²SCAN's first supercell. The median of those falls was 0.4 eV (17% of the gap), and the largest 1.9 eV. Counting unstable charges too, 27 of 424 states fell by over 0.1 eV. This record's search had one more round than was tested there, and how often that still misses a structure wasn't measured.", "To scale any error here, 0.1 eV is 6% of this crystal's gap in HSE06. The tests and other runs of ours that the methods' notes cite mostly used earlier builds of the programs."], "on r²SCAN": ["Aligned by the mean electrostatic potential, HSE06's valence-band top lies 0.18 eV below r²SCAN's, and its conduction-band bottom 0.21 eV above r²SCAN's, whose gap is 1.28 eV with the supercell's settings. Unless it is said below, a deep level stays put while those edges move, so its depth changes by that edge's shift.", "With r²SCAN, VASP also relaxed the states that are stable or nearly so in a larger supercell, of 96 atoms whose images lie 13.9 Å apart, and corrected them likewise. That changed their energies by +0.09 eV at +3, +0.02 eV at +2, +0.08 eV at +1, +0.08 eV at 0 and 0.00 eV at −1. In that cell they and the perfect crystal were last relaxed with four k-points in place of one, which by itself changed their energies by up to 0.13 eV. The results include those changes, while the structures and the relaxation that follows a capture are the first cell's. Any other charge takes the change of the nearest one that was repeated. Counting from the valence-band top, the first cell alone gave (+2/+1) at 0.78 eV; (+1/0) at 1.22 eV.", "At a charge of +2, with three unpaired electrons and 76% of the atoms' spin on one Ta, it has 3 Ga at 2.65 Å, 1 Al at 2.69 Å and 6 As at 2.82 to 2.87 Å. At a charge of +1, with two unpaired electrons and 78% of the atoms' spin on one Ta, it has 3 Ga at 2.58 to 2.67 Å, 1 Al at 2.70 Å and 6 As at 2.83 to 2.94 Å. At a charge of 0, with one unpaired electron and 73% of the atoms' spin on one Ta, it has 3 Ga at 2.58 Å, 1 Al at 2.67 Å and 6 As at 2.83 to 2.93 Å. At a charge of −1, it has 3 Ga at 2.55 Å, 1 Al at 2.67 Å and 6 As at 2.86 to 2.92 Å.", "These energies put the crystal 3 meV per atom above its competing phases of other formulas, which is within the functional's error, so it is taken as level with them, which narrows the chemical potentials' range or fixes them. From its element at 0 K, whatever else that would form, it costs 0.50 eV less.", "At a charge of +1 the defect can capture a hole from the valence-band top, which frees 0.84 eV. The atoms then move, by 2.3 amu^½ Å in mass-weighted distance, and give 0.17 eV to phonons, so the emission peaks at 0.67 eV. Of that relaxation, 0.04 eV is the correction for the cell's size, mostly for the ions' polarisation beyond it. The motion and its forces are only those within the cell. By the forces that set off that motion, the phonons' mean energy is 23 meV, and so the Huang–Rhys factor is 7.5. That makes the band 0.15 eV wide at half its height in the cold, and 0.23 eV at 300 K. The two states' parabolas cross 0.65 eV up, which is the classical barrier to capture without light. Any error in HSE06's gap passes into these energies. Stiff modes rule the phonons' mean energy, so the Huang–Rhys factor is a lower bound. This isn't the light of a transition within Ta's own d or f shells, which wasn't calculated. In our tests of an earlier version of this method in GaN, emission peaks were 0.15 to 0.9 eV too low, or 4 to 26% of its gap.", "Where Ta has a partly filled d or f shell, its levels are less sure, since r²SCAN misplaces such a shell.", "With the Fermi level at the valence-band top, the formation energy is 3.71 eV at a charge of +5. By these runs that charge is never stable, and in a larger cell the defect may not keep it.", "The size correction reaches 2.6 eV in the first supercell, so the energy at a charge of +4 and +3 is less sure. The level (0/−1) lies inside r²SCAN's own conduction band, and would leave the gap if it moved with that edge to HSE06's. The level (0/−1) lies so near the conduction-band bottom that the charge −1 may not be stable.", "The chemical potentials rest on energies at 0 K in r²SCAN, by our DFT code, of the elements, the host and any competing phases, each relaxed within its symmetry and searched for lower magnetic states in small cells. Those phases were picked from lists of known and predicted crystals by earlier calculations and learned potentials' estimates, so one may have been missed. Unmeasured cells that seem to be only the host with a little of the guest weren't counted."], "on HSE06": ["Our DFT code then relaxed the perfect cell and seven of the defect's structures in HSE06, on the same lattice. The perfect cell's atoms hardly moved. The valence-band top and the gap of 1.67 eV are HSE06's by our DFT code for the crystal's own cell, whose atoms were relaxed likewise, but on a k-mesh and with its symmetry kept. That hardly changed the gap.", "At each structure's end our DFT code searched for a lower electronic state, with the net spin free. The atoms were held in that search, so it can miss a state that is lower only once they have moved. For the states that count it found none more than 0.03 eV lower.", "With r²SCAN, VASP also relaxed the states that are stable or nearly so in a larger supercell, of 96 atoms whose images lie 13.9 Å apart, and corrected them likewise. That changed their energies by +0.09 eV at +3, +0.02 eV at +2, +0.08 eV at +1, +0.08 eV at 0 and 0.00 eV at −1. In that cell they and the perfect crystal were last relaxed with four k-points in place of one, which by itself changed their energies by up to 0.13 eV. HSE06 wasn't run in that cell, and its energies at those charges are given the same changes. Any other charge takes the change of the nearest one that was repeated.", "As the Fermi level rises through the gap, the defect's charge goes from +2 to +1, then 0. (+2/+1) lies 0.91 eV above the valence-band top and 0.76 eV below the conduction-band bottom. (+1/0) lies 1.32 eV above the valence-band top and 0.35 eV below the conduction-band bottom. No negative state was found to be stable in the gap (though the crossing (0/−1) lies only 0.05 eV inside the conduction band).", "Counting from the valence-band top, the study from r²SCAN's energies, in the same gap, has (+2/+1) at 0.84 eV; (+1/0) at 1.23 eV; (0/−1) at 1.63 eV.", "At a charge of +2, with three unpaired electrons and 56% of the atoms' spin on one Ta, it has 3 Ga at 2.68 Å, 1 Al at 2.71 Å and 6 As at 2.80 to 2.85 Å. At a charge of +1, with two unpaired electrons and 58% of the atoms' spin on one Ta, it has 3 Ga at 2.60 to 2.70 Å, 1 Al at 2.72 Å and 6 As at 2.81 to 2.92 Å. At a charge of 0, with one unpaired electron and 57% of the atoms' spin on one Ta, it has 3 Ga at 2.60 Å, 1 Al at 2.68 Å and 6 As at 2.82 to 2.92 Å.", "The defect's own relaxation in HSE06 gained 0.01 eV at +5, 0.02 eV at +4, 0.01 eV at +3, 0.01 eV at +2, 0.01 eV at +1, 0.01 eV at 0 and 0.01 eV at −1.", "At a charge of +1 the defect can capture a hole from the valence-band top, which frees 0.91 eV. The atoms then move, by 2.3 amu^½ Å in mass-weighted distance, and give 0.16 eV to phonons, so the emission peaks at 0.74 eV. Of that relaxation, 0.03 eV is the correction for the cell's size, mostly for the ions' polarisation beyond it. The motion and its forces are only those within the cell. By the forces that set off that motion, the phonons' mean energy is 24 meV, and so the Huang–Rhys factor is 6.9. That makes the band 0.15 eV wide at half its height in the cold, and 0.22 eV at 300 K. The two states' parabolas cross 0.84 eV up, which is the classical barrier to capture without light. Any error in HSE06's gap passes into these energies. Stiff modes rule the phonons' mean energy, so the Huang–Rhys factor is a lower bound. This isn't the light of a transition within Ta's own d or f shells, which wasn't calculated. This hybrid's light, as it's calculated here, wasn't checked against measurement.", "Where Ta has a partly filled d or f shell, its levels are less sure, since its starting structures and spins come from semilocal functionals, and a hybrid too can misplace such a shell."], "on DD-RSH-CAM": ["Our DFT code then relaxed the perfect cell and seven of the defect's structures in DD-RSH-CAM, on the same lattice. The perfect cell's atoms moved by up to 0.01 Å, which gained 0.01 eV, and the defect's structures were given the same moves beforehand. The valence-band top and the gap of 1.89 eV are DD-RSH-CAM's by our DFT code for the crystal's own cell, whose atoms were relaxed likewise, but on a k-mesh and with its symmetry kept. That widened the gap by 0.01 eV. DD-RSH-CAM's share of exact exchange falls from 100% at short range to 9% at long range, which is the inverse of the crystal's electronic permittivity, and is half way between at 0.4 Å.", "At each structure's end our DFT code searched for a lower electronic state, with the net spin free. The atoms were held in that search, so it can miss a state that is lower only once they have moved. For the states that count it found none more than 0.03 eV lower.", "With r²SCAN, VASP also relaxed the states that are stable or nearly so in a larger supercell, of 96 atoms whose images lie 13.9 Å apart, and corrected them likewise. That changed their energies by +0.09 eV at +3, +0.02 eV at +2, +0.08 eV at +1, +0.08 eV at 0 and 0.00 eV at −1. In that cell they and the perfect crystal were last relaxed with four k-points in place of one, which by itself changed their energies by up to 0.13 eV. DD-RSH-CAM wasn't run in that cell, and its energies at those charges are given the same changes. Any other charge takes the change of the nearest one that was repeated.", "As the Fermi level rises through the gap, the defect's charge goes from +2 to +1, then 0, then −1. (+2/+1) lies 0.95 eV above the valence-band top and 0.94 eV below the conduction-band bottom. (+1/0) lies 1.33 eV above the valence-band top and 0.56 eV below the conduction-band bottom. (0/−1) lies 1.75 eV above the valence-band top and 0.14 eV below the conduction-band bottom.", "Counting from the valence-band top, the study from r²SCAN's energies, in HSE06's gap of 1.7 eV, has (+2/+1) at 0.84 eV; (+1/0) at 1.23 eV; (0/−1) at 1.63 eV. That puts (+2/+1) 0.83 eV, (+1/0) 0.45 eV and (0/−1) 0.04 eV below HSE06's conduction-band bottom.", "At a charge of +2, with three unpaired electrons and 57% of the atoms' spin on one Ta, it has 3 Ga at 2.69 Å, 1 Al at 2.71 Å and 6 As at 2.80 to 2.83 Å. At a charge of +1, with two unpaired electrons and 59% of the atoms' spin on one Ta, it has 3 Ga at 2.62 to 2.70 Å, 1 Al at 2.72 Å and 6 As at 2.81 to 2.91 Å. At a charge of 0, with one unpaired electron and 59% of the atoms' spin on one Ta, it has 3 Ga at 2.61 Å, 1 Al at 2.67 Å and 6 As at 2.81 to 2.91 Å. At a charge of −1, it has 3 Ga at 2.58 Å, 1 Al at 2.67 Å and 6 As at 2.86 to 2.88 Å.", "The defect's own relaxation in DD-RSH-CAM gained 0.00 eV at +5, 0.03 eV at +4, 0.03 eV at +3, 0.02 eV at +2, 0.02 eV at +1, 0.03 eV at 0 and 0.02 eV at −1.", "At a charge of +1 the defect can capture a hole from the valence-band top, which frees 0.95 eV. The atoms then move, by 2.3 amu^½ Å in mass-weighted distance, and give 0.15 eV to phonons, so the emission peaks at 0.80 eV. Of that relaxation, 0.03 eV is the correction for the cell's size, mostly for the ions' polarisation beyond it. The motion and its forces are only those within the cell. By the forces that set off that motion, the phonons' mean energy is 24 meV, and so the Huang–Rhys factor is 6.4. That makes the band 0.14 eV wide at half its height in the cold, and 0.22 eV at 300 K. The two states' parabolas cross 1.1 eV up, which is the classical barrier to capture without light. Any error in DD-RSH-CAM's gap passes into these energies. Stiff modes rule the phonons' mean energy, so the Huang–Rhys factor is a lower bound. This isn't the light of a transition within Ta's own d or f shells, which wasn't calculated. This hybrid's light, as it's calculated here, wasn't checked against measurement.", "Where Ta has a partly filled d or f shell, its levels are less sure, since its starting structures and spins come from semilocal functionals, and a hybrid too can misplace such a shell."]}, "run_times": ["HSE06 single point, with a search for lower states, in our DFT code, 2 runs (48 to 49 atoms): 113 to 140 s each on 8 vCPUs (AMD EPYC).", "HSE06 relaxation, with a search for lower states, in our DFT code, 8 runs (48 to 49 atoms): 70 to 701 s each on 8 vCPUs (AMD EPYC, Intel Xeon).", "HSE06 band edges of the host in our DFT code (8 atoms): 5 s on 16 vCPUs (AMD EPYC).", "HSE06 relaxation of the host's own cell in our DFT code (8 atoms): 14 s on 8 vCPUs (AMD EPYC).", "HSE06 band edges of the host in our DFT code (8 atoms): 12 s on 8 vCPUs (AMD EPYC).", "DD-RSH-CAM single point, with a search for lower states, in our DFT code, 2 runs (48 to 49 atoms): 141 to 228 s each on 8 vCPUs (AMD EPYC).", "DD-RSH-CAM relaxation, with a search for lower states, in our DFT code, 8 runs (48 to 49 atoms): 105 to 1,249 s each on 8 vCPUs (AMD EPYC, Intel Xeon).", "DD-RSH-CAM band edges of the host in our DFT code (8 atoms): 8 s on 16 vCPUs (AMD EPYC).", "DD-RSH-CAM relaxation of the host's own cell in our DFT code (8 atoms): 29 s on 8 vCPUs (Intel Xeon).", "DD-RSH-CAM band edges of the host in our DFT code (8 atoms): 76 s on 8 vCPUs (Intel Xeon).", "HSE06 single point of a reference in our DFT code (1 atoms): 13 s on 8 vCPUs (AMD EPYC).", "r²SCAN single point, with a search for lower states, in our DFT code, 5 runs (48 to 49 atoms): 27 to 181 s each on 8 vCPUs (AMD EPYC, Intel Xeon).", "r²SCAN single point of a reference in our DFT code (1 atoms): 4 s on 8 vCPUs (AMD EPYC).", "G₀W₀ of the host in our DFT code (8 atoms): 9 s on 16 vCPUs (AMD EPYC).", "G₀W₀ of a doped supercell in our DFT code (49 atoms): 41 s on 16 vCPUs (AMD EPYC)."]}